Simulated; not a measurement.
{"formula": "Au2BiSb", "space_group": "R-3m", "property": "relaxed structure and formation energy", "method": {"name": "r²SCAN+rVV10", "program": "dft"}, "notes": ["A learned potential took the relaxation's first steps, and DFT finished it. No distortion of lower symmetry was looked for, except any that an order of spins or orbitals brings, so the crystal may be unstable against one.", "The values with spin–orbit coupling rest on a further run, with no atom moved. All the others leave it out. In our tests on four compounds of Pb, formation energies lay 0.12 eV per atom below measured enthalpies on average without the coupling, and 0.03 below with it.", "The hull is built from a list of measured and predicted phases of these elements, in the same method. Most of those were relaxed by a learned potential and then loosely by DFT, which in a few left the potential's cell as it was.", "In our tests the cohesive energies of 22 transition metals missed by 0.4 eV per atom on average, and a compound carries its elements' errors in proportion.", "Without spin–orbit coupling, which lowers free atoms of Tl, Pb, Bi and Po, the cohesive energy is too high.", "The states at the Fermi level are averaged over about 0.1 eV.", "The formation energy is relative to fcc Au, rhombohedral Bi and rhombohedral Sb."], "structure": {"cell": {"a": 4.079, "c": 19.885}, "sites": [["Au", "6c", 0, 0, 0.2446], ["Bi", "3a", 0, 0, 0], ["Sb", "3b", 0, 0, 0.5]], "relaxed_in": "r²SCAN+rVV10", "before_relaxation": {"source": "a calculated one from the Alexandria database", "space_group": "R-3m", "cell": {"a": 4.16, "c": 20.022}, "sites": [["Au", "6c", 0, 0, 0.2445], ["Bi", "3a", 0, 0, 0], ["Sb", "3b", 0, 0, 0.5]]}}, "values": {"formation_energy_eV_per_atom": 0.006, "energy_above_hull_meV_per_atom": 31, "cohesive_energy_eV_per_atom": 3.24, "band_gap_eV": 0.0, "states_at_fermi_level_per_eV_per_atom": 0.43, "unenhanced_sommerfeld_coefficient_mJ_per_K2_per_mol_of_atoms": 1.02, "density_g_per_cm3": 12.6, "volume_Å3_per_atom": 23.88, "magnetic_order": "none", "formation_energy_with_spin_orbit_eV_per_atom": 0.027, "band_gap_with_spin_orbit_eV": 0.0, "states_at_fermi_level_with_spin_orbit_per_eV_per_atom": 0.43, "dimensions_of_bonding": 3, "is_polar": false, "nearest_neighbours_Å": {"Au–Sb": 2.82, "Au–Bi": 2.94}, "neighbours": {"Au": "3 Sb at 2.82 Å and 3 Bi at 2.94 Å", "Bi": "6 Au at 2.94 Å [octahedron]", "Sb": "6 Au at 2.82 Å [octahedron]"}, "shortest_distances_of_other_pairs_Å": {"Au–Au": 3.89}, "lowest_mixture_of_other_formulas": [{"formula": "AuBiSb", "space_group": "P2_13", "share_of_atoms": 0.75, "formation_energy_eV_per_atom": -0.033, "structure_is_from": "Alexandria"}, {"formula": "Au", "share_of_atoms": 0.25}], "energy_above_that_mixture_meV_per_atom": 31}, "notes_on_the_results": {"notes": ["Another structure of this formula, one from Alexandria in space group Pmmn, lies 2 meV per atom below the crystal, which counts as a tie, and its volume is about 2% larger.", "No lower state came from starting with parallel or opposed spins."], "on_the_method": {"known_error": "On compounds with a large volume per atom in our tests, it missed measured formation enthalpies by 0.06 eV per atom and volumes by 1.7% on average. Its competing phases and elements may have used any of our builds. Put on one zero, their energies agreed within 0.13 meV per atom in nine of ten, but about one magnetic run in fifty ended in another state."}}, "run_times": {"relaxation_and_ground_state": ["The learned potential PET-MAD, first guess at the structure, which DFT may not use (4 atoms): 10 s on 4 vCPUs (AMD EPYC).", "r²SCAN+rVV10 single point, 6 runs: from 5 s (4 atoms, 392 k-points, light settings) to 9 s (8 atoms, 196 k-points, spin-polarised, light settings) on 4 vCPUs (AMD EPYC), summing to 43 s.", "r²SCAN+rVV10 single point, 2 runs (8 atoms, 196 k-points, spin-polarised, light settings): 10 s each on 16 vCPUs (AMD EPYC).", "r²SCAN+rVV10 relaxation (4 atoms, 500 k-points, 4 steps): 10 s on 4 vCPUs (AMD EPYC).", "r²SCAN+rVV10 relaxation (4 atoms, 2,560 k-points, 6 steps): 19 s on 16 vCPUs (AMD EPYC).", "r²SCAN+rVV10 single point with band energies (4 atoms, 500 k-points, bands at 213 k-points): 7 s on 4 vCPUs (AMD EPYC).", "r²SCAN+rVV10 single point with density of states (4 atoms, 1,372 k-points): 16 s on 4 vCPUs (AMD EPYC).", "r²SCAN+rVV10+SOC single point with density of states (4 atoms, 1,372 k-points): 18 s on 16 vCPUs (AMD EPYC).", "Together these used 21 vCPU-minutes."]}}